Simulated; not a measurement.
{"title": "On bare bixbyite In₂O₃(111), TaF₅ converts the oxide: one In atom leaves with F ligands, and the rest of the reagent stays", "sort": "conversion", "process": "A model of a step in thermal atomic layer etching. Materials and reagents are varied systematically, so this pair needn't be a known or workable etch.", "surface": "bare bixbyite In₂O₃(111). The reacting atom is one of the top In atoms, chosen for its low coordination. It starts with 5 O as neighbours.", "notation": "Each energy is that of its equation's right side less the left, so it's negative where energy is released. What isn't in square brackets is a gas.", "series": [{"series": "On oxides, TaF₅ converts the oxide: a metal atom leaves with F ligands, and the rest of the reagent stays", "what_changes": "the surface", "here": "bare bixbyite In₂O₃(111)"}, {"series": "On the (111) face of a bixbyite oxide, TaF₅ converts the oxide: a metal atom leaves with F ligands, and the rest of the reagent stays", "what_changes": "the compound", "here": "In₂O₃"}, {"series": "On bare bixbyite In₂O₃(111), a reagent converts the oxide: one In atom leaves with F ligands, and the rest of the reagent stays", "what_changes": "the reagent", "here": "TaF₅"}], "method": {"slab": "The slab was cut from the bulk crystal, with 3 trilayers, of which the lowest is held. Its back is bare and relaxed. For this record DFT relaxed all but the 40 held atoms of the slab's 120 (In₄₈O₇₂), in a periodic cell of 14.32 by 14.32 Å at 120° (1.78 nm²) that is 27.5 Å high.", "dft": "Plane-wave PAW DFT in our DFT code, with a cutoff of 570 eV (around which the plane waves fade out), the Γ point alone, Gaussian smearing of 0.02 eV and a dipole correction. Each gas is one molecule in a box, at the same cutoff. Structures were converged on r²SCAN+rVV10's own forces, to 0.03 eV/Å unless a doubt says otherwise, by our optimiser, in which a learned potential only chooses the next point. Each energy is then a single point with a search for lower electronic states, magnetic ones included. The values in HSE06-D3(BJ), rev-vdW-DF2, RPBE and ωB97M-V are such single points on r²SCAN+rVV10's structures, and not those methods' own minima or saddles. RPBE has no dispersion term, so can put a state that dispersion binds, as it does a large adsorbed molecule, far too high.", "search": "Each changed surface was searched with the potential PET-MAD-S 1.6, learned from r²SCAN without spin, with D3(BJ) added, in 432 relaxations from random starts, short hot dynamics, ligands placed anew and hops of anions. Only forms in which every ligand is whole and bonded to some metal atom or the new centre, and no other metal atom has moved by over 1.6 Å, were counted. Those counts include a deeper search, from new starts and with more moves of anions, for the surface with 1 Ta in place of its In atom, and 2 F adsorbed. Molecules' shapes and spins were searched with the learned potential OrbMol-v2. DFT relaxed the lowest one or few of each, and its own lowest is given. A lower form may exist."}, "known_errors": ["This sort of step hasn't been checked against measurements on surfaces.", "A search with twice the effort and another seed led DFT to a form of one of the changed surfaces over 0.1 eV lower in 11 of 46 repeated cases (by up to 1.33 eV). Those repeats were made without any deeper search. On halides, slabs with 1.5 to 2.1 times the atoms changed 12 cases' energies by 0.076 eV on average (2.1% of their mean size), and by at most 0.22. VASP, on the same structures and where it found the same total moments, changed 26 cases' energies by 0.035 eV on average (1.3% of their mean size), and by at most 0.18. A finer k-mesh changed 24 cases' energies by 0.007 eV on average (0.2% of their mean size), and by at most 0.08.", "With two or more ligands on the atom, one search alone can miss a far lower form. ", "Molecules and crystals passed our check of the changes between like cases, against measured or tabulated enthalpies, which include the vibrations that these energies lack. r²SCAN+rVV10's mean errors, with their shares of the enthalpies' mean size, were 0.17 eV (5%) for 19 sublimations of halides, 0.10 eV (9%) for 13 gaseous dimers and adducts, 0.31 eV (33%) for 9 gas reactions that each exchange two to four F for Cl (half of it from InF₃ alone) and 0.33 eV (35%) for 4 reactions that form gaseous acetylacetonates. In the first two groups its values mostly lie above the enthalpies. On r²SCAN+rVV10's structures the four shares were 4, 8, 50 and 52% in HSE06-D3(BJ); 11, 10, 39 and 46% in rev-vdW-DF2; 43, 42, 41 and 53% in RPBE; 4, 5, 35 and 24% in ωB97M-V.", "Energies are electronic ones, extrapolated to no smearing, with no zero-point, thermal or entropy terms and no spin–orbit coupling. They hold for this slab and coverage, and the slab's size wasn't varied for this case.", "These are differences between minima. No barrier was calculated, nor any decomposition of the ligands, and each gas is the one written molecule, though some would condense or form larger ones.", "A conversion counts from the free reagent and the bare surface, so it includes the binding of all that stays. The merely adsorbed reagent may lie far lower, so a negative value doesn't show that the oxide is etched."], "values": [{"quantity": "energy of the conversion", "definition": "[the starting surface] + TaF₅ → [the surface with 1 Ta in place of its In atom, and 2 F adsorbed] + InF₃", "eV": {"r²SCAN+rVV10": 0.49, "HSE06-D3(BJ)": 0.39, "rev-vdW-DF2": 0.54, "RPBE": 0.58, "ωB97M-V": 0.25}, "agreement": "The 4 methods with dispersion agree on the sign, and span 0.29 eV, or 59% of r²SCAN+rVV10's value. RPBE, without dispersion, has the same sign as r²SCAN+rVV10."}], "states": {"about": "All of these are r²SCAN+rVV10's, unless a key names another method. An atom's number is its place in the cell, and a bonded neighbour is any atom within about 1.3 times the sum of the covalent radii. A slab's gap and edges are those of the whole thin slab at its k-points, surface states and underside included, so they aren't the material's own. Where a molecule has no bound empty level, its LUMO is a state of its box. The dipole is the whole cell's, and is positive where its positive end is on top. Numbers differ from state to state. Positions are those of the reacting atom, its ligands and their bonded neighbours, or of the atoms around a vacancy, with the vacuum along +z.", "each": [{"state": "the starting surface", "formula": "In₄₈O₇₂", "bonded_neighbours_Å": {"In107": "O116 2.10, O78 2.13, O109 2.13, O110 2.15, O89 2.30"}, "bonds_that_tie_it_to_the_surface_Å": {"In107": [2.1, 2.13, 2.13, 2.15, 2.3]}, "bader_charges_e": {"In107": 1.91}, "gap_eV": {"r²SCAN+rVV10": 1.42, "HSE06-D3(BJ)": 2.39}, "band_edges_from_the_vacuum_eV": {"r²SCAN+rVV10": {"highest_filled": -6.51, "lowest_empty": -5.09}, "HSE06-D3(BJ)": {"highest_filled": -7.19, "lowest_empty": -4.8}}, "dipole_e_Å": 0.0, "positions_Å": "O78 5.51 3.12 10.99; O89 3.23 4.23 12.35; In107 5.17 3.21 13.09; O109 6.97 2.15 13.48; O110 5.53 5.29 13.48; O116 3.66 1.83 13.58"}, {"state": "TaF₅", "formula": "TaF₅", "bonded_neighbours_Å": {"Ta1": "F2 1.84, F5 1.84, F3 1.84, F6 1.88, F4 1.88"}, "bader_charges_e": {"Ta1": 3.21, "F6": -0.66}}, {"state": "the surface with 1 Ta in place of its In atom, and 2 F adsorbed", "formula": "In₄₇TaO₇₂F₂", "other_starts_relaxed_by_dft_lie_higher_by_eV": [0.09, 0.16, 0.17], "bonded_neighbours_Å": {"Ta120": "O115 1.88, O78 1.90, O108 1.91, O109 1.93, O89 2.22"}, "bonds_that_tie_it_to_the_surface_Å": {"Ta120": [1.88, 1.9, 1.91, 1.93, 2.22]}, "ligands'_bonds_to_metal_atoms_Å": ["F: F121–In99 2.16, F121–In103 2.36", "F: F122–In102 2.18, F122–In105 2.25"], "bader_charges_e": {"Ta120": 2.9, "F121": -0.78, "F122": -0.78, "sum over the ligands": -1.56}, "gap_eV": {"r²SCAN+rVV10": 1.3, "HSE06-D3(BJ)": 2.28}, "band_edges_from_the_vacuum_eV": {"r²SCAN+rVV10": {"highest_filled": -6.71, "lowest_empty": -5.41}, "HSE06-D3(BJ)": {"highest_filled": -7.42, "lowest_empty": -5.14}}, "dipole_e_Å": -0.39, "positions_Å": "O78 5.64 3.02 11.08; O89 3.43 4.03 12.12; In99 7.34 -0.09 12.96; In102 3.45 6.07 12.93; In103 10.92 0.14 13.19; In105 1.82 2.93 13.11; O108 6.93 2.30 13.43; O109 5.55 5.01 13.43; O115 3.99 1.97 13.56; Ta120 5.30 3.17 12.94; F121 8.96 -0.47 14.34; F122 2.31 4.79 14.27"}, {"state": "InF₃", "formula": "InF₃", "bonded_neighbours_Å": {"In1": "F4 1.92, F3 1.92, F2 1.92"}, "bader_charges_e": {"In1": 2.05, "F2": -0.68, "F3": -0.68, "F4": -0.68}, "homo_lumo_gap_eV": {"r²SCAN+rVV10": 5.51, "HSE06-D3(BJ)": 6.92}, "positions_Å": "In1 8.19 8.15 8.05; F2 9.16 8.44 6.41; F3 6.85 6.77 8.14; F4 8.56 9.23 9.59"}]}, "run_times": ["r²SCAN+rVV10 relaxation in our DFT code, with the learned potential PET-MAD choosing the steps, 5 runs (120 to 122 atoms): 43 to 209 s each on 16 vCPUs (AMD EPYC, Intel Xeon).", "r²SCAN+rVV10 single point in our DFT code, with a search for lower electronic states, 5 runs (120 to 122 atoms): 70 to 223 s each on 16 vCPUs (AMD EPYC, Intel Xeon).", "search for low forms with the learned potential PET-MAD and D3(BJ), 3 runs (122 atoms): 1,484 to 3,429 s each on 16 vCPUs (AMD EPYC).", "search for low forms with the learned potential PET-MAD and D3(BJ), 2 runs (120 to 122 atoms): 1,525 to 2,192 s each on 32 vCPUs (AMD EPYC).", "rev-vdW-DF2 single point in our DFT code, with a search for lower electronic states, 2 runs (120 to 122 atoms): 56 to 168 s each on 16 vCPUs (AMD EPYC, Intel Xeon).", "RPBE single point in our DFT code, with a search for lower electronic states, 2 runs (120 to 122 atoms): 35 to 69 s each on 16 vCPUs (AMD EPYC).", "HSE06-D3(BJ) single point in our DFT code, with a search for lower electronic states (120 atoms): 15 s on one H100.", "ωB97M-V single point in our DFT code, with a search for lower electronic states (120 atoms): 31 s on one H200.", "search for a molecule's low forms with the learned potential OrbMol-v2, 2 runs (4 to 6 atoms): 13 to 20 s each on 8 vCPUs (AMD EPYC).", "r²SCAN+rVV10 relaxation of a molecule in our DFT code, with the learned potential OrbMol-v2 choosing the steps, 2 runs (4 to 6 atoms): 20 to 56 s each on 16 vCPUs (AMD EPYC, Intel Xeon).", "r²SCAN+rVV10 single point of a molecule in our DFT code, with a search for lower electronic states, 2 runs (4 to 6 atoms): 34 to 120 s each on 8 vCPUs (AMD EPYC, Intel Xeon).", "rev-vdW-DF2 single point of a molecule in our DFT code, with a search for lower electronic states, 2 runs (4 to 6 atoms): 21 to 22 s each on 8 vCPUs (AMD EPYC).", "RPBE single point of a molecule in our DFT code, with a search for lower electronic states, 2 runs (4 to 6 atoms): 11 to 13 s each on 8 vCPUs (AMD EPYC).", "HSE06-D3(BJ) single point of a molecule in our DFT code, with a search for lower electronic states (6 atoms): 132 s on 16 vCPUs (Intel Xeon).", "ωB97M-V single point of a molecule in our DFT code, with a search for lower electronic states (6 atoms): 57 s on 16 vCPUs (AMD EPYC).", "HSE06-D3(BJ) single point in our DFT code, with a search for lower electronic states (122 atoms): 734 s on 16 vCPUs (Intel Xeon).", "ωB97M-V single point in our DFT code, with a search for lower electronic states (122 atoms): 2,452 s on 16 vCPUs (Intel Xeon).", "HSE06-D3(BJ) single point of a molecule in our DFT code, with a search for lower electronic states (4 atoms): 23 s on 8 vCPUs (AMD EPYC).", "ωB97M-V single point of a molecule in our DFT code, with a search for lower electronic states (4 atoms): 58 s on 8 vCPUs (AMD EPYC)."]}